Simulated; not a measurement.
{"formula": "CeZnGe", "space_group": "P6_3/mmc", "property": "altermagnetism and spin splitting", "method": {"name": "r²SCAN", "program": "dft", "known_error": "Its classing of a given order agreed with a second analysis for all 137 antiferromagnets in our tests, and r²SCAN overstated the largest splitting by 40% in the one metal that we set against photoemission (Yang et al., arXiv:2405.12575)."}, "notes": ["A mean splitting is over a k-mesh with points where symmetry allows no splitting, which in our tests made it typically 5% too low, and can hide most of a small one.", "The remaining notes are on the crystal's structure and ground state.", "r²SCAN leaves the 4f electron of trivalent Ce at the Fermi level, which can make an insulator a metal. A partly filled 4f shell has several states in r²SCAN, and a calculation can end in one that is up to 0.1 eV per atom above the lowest.", "r²SCAN can give a metal moments that are too large, or that the real one lacks, and can choose the wrong order."], "caution": "The crystal's structure or ground state is in some doubt; see the notes after the results.", "structure": {"cell": {"a": 4.29, "c": 16.783}, "sites": [["Ce", "2a", 0, 0, 0], ["Ce", "2b", 0, 0, 0.25], ["Zn", "4f", "1/3", "2/3", 0.1439], ["Ge", "4f", "1/3", "2/3", 0.6165]], "relaxed_in": "r²SCAN", "starting_structure": "a calculated one from the Materials Project"}, "values": {"is_altermagnet": true, "largest_spin_moment_within_a_sphere_μB": 1.05, "wave_type": "g", "mean_splitting_in_the_top_1_eV_of_filled_states_eV": 0.004, "mean_splitting_in_the_bottom_1_eV_of_empty_states_eV": 0.004, "largest_splitting_in_those_filled_states_eV": 0.063, "largest_spin_polarisation_of_a_current_percent": 0, "is_clearly_below_other_sorts_of_order": false, "best_other_order_less_best_altermagnet_meV_per_magnetic_atom": -1.9}, "ground_state": {"method": "r²SCAN", "program": "dft", "energy_above_hull_meV_per_atom": 0, "magnetic_order": "antiferromagnetic"}, "notes_on_the_results": {"notes": ["In the calculated order, spins are opposed in half of the Ce1–Ce2 pairs at 4.20 Å and in none of the Ce1–Ce1 pairs at 4.29 Å. An element's sites are numbered as they come in the structure. The real crystal's pattern can be another.", "It is an altermagnet, of g-wave type. No translation or inversion takes one spin's atoms to the other's, but a sixfold screw rotation does. So the two spins' bands are split, with a sign that changes across four surfaces through Γ. Of the orders that were searched, the best that isn't an altermagnet lies within 4 meV per Ce of it, which is too close to rank. That compares the best order of each sort on the structure and k-points of the search's rougher runs, and so leaves out what each gains by relaxing. An order that alternates from cell to cell is no altermagnet. For each of the 3 distinct ways to double the cell, the one that is most like this order was also run, with no atom moved from this order's own relaxed structure. The lowest of those, which alternates across the (100) planes, lies within 4 meV per Ce of it, which is too close to rank. The energy that is given for the best other order counts the lowest of the doubled cells too.", "The splittings leave out spin–orbit coupling, and are between each band and the same band of the other spin at its k-point. The largest splitting found in the top 1 eV of the filled states is 0.063 eV, between −0.22 and −0.15 eV from the Fermi level, at a point near k = (0.13, 0, 0.25). Bands are paired in order of energy, which understates a splitting where they cross. By its symmetry, a current is unpolarised in every direction. Here k is in the reciprocal axes of the conventional cell.", "The remaining notes are on the crystal's structure and ground state.", "Learned potentials relaxed some other structures of this formula and put them higher, and DFT didn't calculate them, so one may still be lower.", "In its magnetic order, a distortion shifts atoms by up to 0.01 Å, which is averaged out in the structure that is given."]}, "run_times": {"this_property": ["r²SCAN single point, 3 runs (spin-polarised): from 2.0 min (12 atoms, 400 k-points) to 8.3 min (24 atoms, 200 k-points) on 16 vCPUs (AMD EPYC), summing to 17 min.", "r²SCAN single point (24 atoms, 200 k-points, spin-polarised): 7.8 min on 32 vCPUs (AMD EPYC).", "Together these used 8.6 vCPU-hours."]}}